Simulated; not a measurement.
{"formula": "La6AsP3Se2", "space_group": "C2/m", "property": "electric field gradients and quadrupole couplings", "method": {"name": "r²SCAN+rVV10", "program": "dft", "known_error": "In our tests on 74 crystals, 83 quadrupole couplings of various elements lay typically 10% from the measured ones, and within 25% four times in five, though small ones can be far off."}, "notes": ["The gradients are for atoms at rest. Vzz is the tensor's principal value of largest size. A coupling is the size of eQVzz/h, for the isotope's tabulated quadrupole moment Q (Stone, IAEA, INDC(NDS)-0833, 2021). A site's number counts its element's sites in the structure's order."], "caution": "Some of these results are doubtful; see the notes after them.", "values": {"sites": {"La1": {"Vzz_1e21_V_per_m2": 0.49, "asymmetry": 0.75, "isotope": "139La", "quadrupole_coupling_size_MHz": 2.46, "highest_NQR_line_MHz": 0.496}, "La2": {"Vzz_1e21_V_per_m2": -4.52, "asymmetry": 0.02, "isotope": "139La", "quadrupole_coupling_size_MHz": 22.5, "highest_NQR_line_MHz": 4.83}, "La3": {"Vzz_1e21_V_per_m2": 4.7, "asymmetry": 0.03, "isotope": "139La", "quadrupole_coupling_size_MHz": 23.4, "highest_NQR_line_MHz": 5.01}, "As": {"Vzz_1e21_V_per_m2": 1.1, "asymmetry": 0.11, "Vzz_axis": "at 31° to its shortest bond (to La)", "isotope": "75As", "quadrupole_coupling_size_MHz": 8.25, "highest_NQR_line_MHz": 4.13}, "P1": {"Vzz_1e21_V_per_m2": -0.63, "asymmetry": 0.03}, "P2": {"Vzz_1e21_V_per_m2": -0.33, "asymmetry": 0.94}, "Se": {"Vzz_1e21_V_per_m2": 0.58, "asymmetry": 0.56}}}, "structure": {"cell": {"a": 18.754, "b": 4.286, "c": 8.622, "beta": 103.65}, "sites": [["La", "4i", 0.1626, 0, 0.5922], ["La", "4i", 0.1676, 0, 0.0742], ["La", "4i", 0.4974, 0, 0.2517], ["As", "2a", 0, 0, 0], ["P", "2c", 0, 0, 0.5], ["P", "4i", 0.3325, 0, 0.1674], ["Se", "4i", 0.3322, 0, 0.6644]], "relaxed_in": "r²SCAN+rVV10", "starting_structure": "a calculated one from the Alexandria database"}, "ground_state": {"method": "r²SCAN+rVV10", "program": "dft", "energy_above_hull_meV_per_atom": 0, "magnetic_order": "none"}, "notes_on_the_results": {"notes": ["At As, a coarser mesh of k-points changes the gradient by 6%.", "By Löwdin's projections, As's p orbital along the axis of Vzz holds 1.32 electrons, and the two across it 1.32 each on average. These counts move charge from anions to cations, so they compare only between sites with like neighbours, and to about 0.03 electron. In our tests an imbalance of under 0.2 electron followed the gradient poorly.", "At La1, La2, La3, P1, P2 and Se, a coarser mesh of k-points may change the gradient by up to a quarter, or by 0.04 × 10²¹ V/m² where it is small.", "Where the asymmetry is near 1, Vzz's sign and axis say little."]}, "run_times": {"this_property": ["r²SCAN+rVV10 single point with electric field gradients, 2 runs (12 atoms): 18 s (288 k-points) and 28 s (600 k-points) on 16 vCPUs (AMD EPYC).", "r²SCAN+rVV10 single point (12 atoms, 288 k-points): 24 s on 16 vCPUs (AMD EPYC).", "Together these used 19 vCPU-minutes."]}}